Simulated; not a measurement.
{"step": "Ru(dmbd)(CO)2* → Ru(CO)2* + dmbd*", "abbreviations": {"dmbd": "2,3-dimethylbutadiene, C6H10"}, "face": "CsCl-type RuSi(110)", "about": "Part of a network of reactions for the thermal atomic layer deposition of RuSi on itself. The slab was cut from the crystal at rev-vdW-DF2's lattice (a = 2.931 Å), and is 6.3 Å thick, with its lowest 50% of atoms held and Ru and Si outermost. In rev-vdW-DF2 it had the lowest surface energy of 8 endings of 5 low-index faces that aren't polar, each in its smallest cell, at chemical potentials midway between those of the film's equilibria with its two neighbouring solids. In rev-vdW-DF2's tests of this slab with Cl, CO and an adatom, a finer k-mesh than the energies' moved an energy of adsorption by up to 0.03 eV (1.5%), a wider cell (where the site was the same) by 0.02 eV (1.1%), and more held layers by 0.04 eV (2.2%), where the percentages are of those energies' mean size. The film is taken to be this form of the crystal, though it may grow in another, or be amorphous.", "method": "Plane-wave PAW DFT in our DFT code. rev-vdW-DF2 made the structures and vibrations, from starts that learned potentials proposed, and r²SCAN+rVV10, optB88-vdW and RPBE are single points on those structures. optB88-vdW is close kin to rev-vdW-DF2, so their agreement shows little, and RPBE has no dispersion, so it binds large fragments too weakly. A star marks what is adsorbed. Each fragment is alone in its cell on a clean face, where a film that grows is crowded and rough. Energies are electronic, with no zero-point energy unless they say so. The slab is Ru56Si56, with its lowest 56 atoms held, in a cell of 1.70 nm² by 25 Å, with a dipole correction. Its k-mesh is 2×2 shifted for structures and 3×3 for energies, which are extrapolated from a Gaussian smearing of 0.2 eV. Each energy had a search for lower electronic states. rev-vdW-DF2's also tested for a magnet, and the other methods have spin only where it found one. Wavenumbers are with the slab held still, so by the reduced mass the stretch of a bond to one of its atoms is too low, by up to about half where that atom is much the lighter. Reactants and products are each at their lowest found, and apart, from runs that aren't among those timed here. Atoms count as bonded within 1.22 times the sum of their covalent radii plus 0.1 Å, and hollows of different stacking aren't told apart.", "search": "The learned potential PET-MAD began 32 scans, and refined the lowest, which it also tried at 24 other places. Another learned potential climbed from 32 copies of the lowest tops. DFT tried 3 of the lowest paths, and a lower one may exist. Moves between sites and conformers are taken to be faster than the step. One calculator jumped between all these structures, which is the likely cause of any warning on its trajectory's energy.", "known_errors": ["Against 15 barriers of small molecules on Ru, Rh, Ir and NiAl, derived from measurements (three are those of functionals that match molecular beams, one of them RPBE), the mean absolute error was 0.41 eV (46% of the mean size) in rev-vdW-DF2, 0.50 (55%) in r²SCAN+rVV10, 0.35 (39%) in optB88-vdW and 0.16 (18%) in RPBE. On average rev-vdW-DF2 put the 7 from the gas 0.56 eV (77%) too low, the 5 splittings on the surface 0.29 eV (31%) too low and the 3 recombinations 0.28 eV (22%) too high. In rev-vdW-DF2, 29 differences between them of over 0.2 eV (0.87 on average) were 58% off, and 86% had the right sign. So rev-vdW-DF2 missed our pass mark (0.2 eV and 25%, with differences under 50% off and 85% right in sign). RPBE met it. Trends between faces are barely tested. No measured case had a halogen, a precursor or a large ligand, or was on Mo or a silicide.", "In all 26 whole reactions that were checked against tabulated enthalpies (of metal halides, carbonyls and RuO₄), all four methods put the way from the gaseous precursor to the film too far uphill, by a mean 1.6 to 1.9 eV a molecule (47% to 57% of the mean size). Their spread doesn't show this error, and how it's shared among the steps is unknown.", "A random 162 steps were searched again on PET-MAD alone, about three times as hard and from another seed. In rev-vdW-DF2 its top was over 0.1 eV lower (about 14% of a typical barrier) in 24, and that much higher in 11. Only 10 of the lower ones were converged saddles that lead to the products, and those were at most 0.5 eV lower.", "As a test of the program alone, VASP made r²SCAN+rVV10 single points on the same structures for 1099 steps of smaller fragments without spin. Its barriers differed from our DFT code's by a mean 0.004 eV (0.6% of their mean size), and by at most 0.03."], "outcome": "The top is a saddle that was converged on DFT's forces, with a negative curvature along its mode. DFT relaxations from its two sides gave the structures before and after it. Those could stop at 0.05 eV/Å, so either may be a shelf and no true minimum.", "top_above_the_reactants_eV": {"rev-vdW-DF2": 1.1, "r²SCAN+rVV10": 1.15, "optB88-vdW": 1.07, "RPBE": 1.39, "range": "0.32 eV, 27% of their mean size (0.08 eV without RPBE)"}, "reaction_energy_eV": {"rev-vdW-DF2": 0.08, "r²SCAN+rVV10": 0.04, "optB88-vdW": 0.14, "RPBE": 0.36, "range": "0.32 eV, 206% of their mean size (0.10 eV without RPBE)", "signs": "agree"}, "rates": {"about": "By transition-state theory, at kT/h over the highest in free energy of the top and the two sides, with no tunnelling, diffusion or count of equivalent paths. Where two fragments meet, a constant is per site, and is to be multiplied by both coverages. The adsorbate's atoms vibrate harmonically on a rigid slab, with imaginary modes and those under 50 cm⁻¹ raised to that, which understates the entropy of what is loosely bound.", "°C": [200, 300, 400], "forward": {"rev-vdW-DF2_zero_point_change_to_the_top_eV": -0.07, "rev-vdW-DF2_prefactor_over_the_top_at_300_°C_per_s": "6.0e+12", "log10_rate_constant_per_s": {"rev-vdW-DF2": [1.8, 3.7, 5.1], "r²SCAN+rVV10": [1.2, 3.3, 4.7], "optB88-vdW": [2.1, 4.0, 5.3], "RPBE": [-1.3, 1.2, 2.9], "range": [3.4, 2.8, 2.4], "range_without_RPBE": [0.9, 0.7, 0.6]}}, "backward": {"rev-vdW-DF2_zero_point_change_to_the_top_eV": -0.06, "rev-vdW-DF2_prefactor_over_the_top_at_300_°C_per_s": "9.4e+12", "log10_rate_constant_per_s": {"rev-vdW-DF2": [2.6, 4.5, 5.8], "r²SCAN+rVV10": [1.7, 3.7, 5.1], "optB88-vdW": [3.6, 5.3, 6.5], "RPBE": [2.6, 4.4, 5.7], "range": [1.9, 1.6, 1.4], "range_without_RPBE": [1.9, 1.6, 1.4]}}}, "in_rev-vdW-DF2": {"apart": {"Ru(dmbd)(CO)2*": "Ru to 2 Ru and 1 Si; C to 1 Ru (×2)", "Ru(CO)2*": "Ru to 2 Ru and 2 Si; C to 1 Ru", "dmbd*": "C to 1 Ru (×4)"}, "along_the_path": {"before": {"eV_against_the_top_on_the_structures_mesh": -0.31, "parting_Ru1–C2_Å": 2.19, "bonded": "Ru to 2 Ru and 1 Si; C to 1 Ru (×2)"}, "top": {"eV_against_the_top_on_the_structures_mesh": 0.0, "parting_Ru1–C2_Å": 2.27, "bonded": "Ru to 2 Ru and 2 Si; C to 1 Ru (×2)"}, "after": {"eV_against_the_top_on_the_structures_mesh": -0.98, "parting_Ru1–C2_Å": 3.48, "bonded": "Ru to 2 Ru and 2 Si; C to 1 Ru (×5)"}}, "at_the_top": {"bonds_to_the_slab_Å": {"Ru1–Si(s)": [2.24, 2.65], "Ru1–Ru(s)": [2.8, 3.02], "C11–Ru(s)": [2.28], "C20–Ru(s)": [2.03]}, "own_bonds_Å": {"Ru1–C2": 2.27, "C2–C5": 1.45, "C5–C6": 1.51, "C5–C10": 1.43, "C10–C11": 1.46, "C10–C14": 1.51, "Ru1–C18": 1.9, "C18–O19": 1.16, "Ru1–C20": 2.05, "C20–O21": 1.18}, "bader_charge_e": -0.85, "bader_charges_e": {"Ru1": -0.01, "C2": -0.14, "C5": -0.04, "C6": 0.02, "C10": -0.06, "C11": -0.16, "C14": 0.0, "C18": 0.85, "O19": -1.11, "C20": 0.71, "O21": -1.09}, "work_function_eV": {"clean": 5.13, "with_it": 4.83}, "d_band_centre_of_the_bonded_atoms_when_clean_eV": -1.32, "largest_move_of_a_slab_atom_Å": 0.23, "wavenumbers_cm-1": "14 44 57 64 83 91 104 116 139 172 192 212 227 245 274 289 332 352 362 388 414 422 438 444 456 464 486 573 617 667 732 878 900 959 967 975 996 1005 1045 1166 1173 1277 1342 1348 1360 1411 1419 1428 1434 1446 1452 1768 1935 2915 2926 2964 2970 2974 2978 3015 3030 3047 3079", "structure_Å": "Ru1 0.00 0.00 1.78; C2 -1.78 -0.64 3.04; H3 -1.93 -1.70 2.79; H4 -1.30 -0.51 4.02; C5 -2.93 0.23 2.89; C6 -2.79 1.58 3.56; H7 -3.04 2.42 2.90; H8 -3.48 1.65 4.42; H9 -1.78 1.74 3.94; C10 -4.25 -0.15 2.50; C11 -4.69 -1.50 2.13; H12 -5.67 -1.74 2.57; H13 -3.97 -2.29 2.35; C14 -5.37 0.77 2.92; H15 -6.33 0.46 2.51; H16 -5.21 1.83 2.66; H17 -5.46 0.72 4.03; C18 1.05 -1.25 2.75; O19 1.72 -1.93 3.41; C20 -0.17 2.04 1.94; O21 0.16 2.71 2.86; Si(s) 1.75 0.97 0.04; Si(s) -0.74 -0.85 -0.16; Ru(s) 1.73 -1.57 -0.15; Ru(s) -0.67 2.03 -0.03; Ru(s) -5.38 -1.55 -0.04"}}, "notes": ["Whatever has over nine atoms other than H is in a wider cell than the rest. Each energy is taken against its own cell's clean slab."], "doubts": ["Some of these results are doubtful; see the notes after them."], "notes_on_the_results": {"doubts": ["On a rigid slab the saddle has no imaginary mode, so its lowest one is left out of the rates."]}, "run_times": ["a search for a fragment's poses with the learned potential PET-MAD (133 atoms): 1,182 s on 16 vCPUs (AMD EPYC).", "a search for a step's saddles with the learned potential PET-MAD (133 atoms): 2,250 s on 16 vCPUs (AMD EPYC).", "rev-vdW-DF2 search for a saddle and its ends in our DFT code, with the learned potential PET-MAD choosing the steps, 2 runs (133 atoms): 2,008 to 7,991 s each on 16 vCPUs (Intel Xeon).", "rev-vdW-DF2 relaxation of a slab in our DFT code (112 atoms): 51 s on 16 vCPUs (AMD EPYC).", "rev-vdW-DF2 single point on a slab in our DFT code, with a search for lower electronic states, 3 runs (112 to 133 atoms): 32 to 1,373 s each on 16 vCPUs (AMD EPYC, Intel Xeon).", "r²SCAN+rVV10 single point on a slab in our DFT code, with a search for lower electronic states, 2 runs (112 to 133 atoms): 232 to 393 s each on 16 vCPUs (AMD EPYC, Intel Xeon).", "optB88-vdW single point on a slab in our DFT code, with a search for lower electronic states, 2 runs (112 to 133 atoms): 64 to 418 s each on 16 vCPUs (AMD EPYC, Intel Xeon).", "RPBE single point on a slab in our DFT code, with a search for lower electronic states, 2 runs (112 to 133 atoms): 51 to 254 s each on 16 vCPUs (AMD EPYC, Intel Xeon).", "searches for saddles and their ends with a learned potential, and not DFT (133 atoms): 31 s on one shared H100.", "rev-vdW-DF2 relaxation of a held top in our DFT code, with the learned potential PET-MAD choosing the steps (133 atoms): 233 s on 16 vCPUs (Intel Xeon).", "rev-vdW-DF2 force constants of an adsorbate by finite differences in our DFT code, 4 runs (133 atoms): 757 to 1,681 s each on 16 vCPUs (AMD EPYC, Intel Xeon)."]}